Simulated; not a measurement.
{"formula": "LiInI4", "space_group": "P2_1/c", "property": "band gap under pressure", "method": {"name": "r²SCAN+rVV10, from cells of slightly less and more volume with the shape and atoms relaxed, at 0 K", "program": "dft", "known_error": "In our tests of r²SCAN on nine mostly stiff crystals without moments, the gap's dE/d ln V was on average 1.0 eV from the measured one and its dE/dP 7 meV per GPa, though a soft crystal's error per GPa can be many times that."}, "notes": ["The slopes leave out spin–orbit coupling, which can change them.", "The remaining notes are on the crystal's structure and ground state.", "The gap of a halide in r²SCAN+rVV10 is typically 25 to 35% too narrow, by our tests.", "With spin–orbit coupling a gap in r²SCAN+rVV10 is usually too narrow, so it needn't be nearer the real one than the gap without."], "caution": "The crystal's structure or ground state is in some doubt; see the notes after the results.", "values": {"gap_slope_with_pressure_meV_per_GPa": -138, "gap_slope_with_log_volume_eV": 1.6, "least_direct_gap_slope_with_log_volume_eV": 1.6, "hydrostatic_bulk_modulus_GPa": 11.6}, "structure": {"cell": {"a": 8.254, "b": 7.372, "c": 14.922, "beta": 92.67}, "sites": [["Li", "4e", 0.141, 0.0133, 0.3759], ["In", "4e", 0.3055, 0.1728, 0.6003], ["I", "4e", 0.0557, 0.1708, 0.1898], ["I", "4e", 0.1797, 0.6675, 0.0612], ["I", "4e", 0.3191, 0.169, 0.9359], ["I", "4e", 0.4134, 0.68, 0.7985]], "relaxed_in": "r²SCAN+rVV10", "starting_structure": "a measured one from the Crystallography Open Database"}, "ground_state": {"method": "r²SCAN+rVV10", "program": "dft", "energy_above_hull_meV_per_atom": 0, "band_gap_eV": 2.64, "band_gap_with_spin_orbit_eV": 2.36, "magnetic_order": "none"}, "notes_on_the_results": {"notes": ["With 2% less and more volume (steps of 0.02 in ln V), and the shape and atoms relaxed, the pressure changes by +0.25 and −0.22 GPa, which is a bulk modulus of 11.6 GPa. Each 1% of volume changes a by 0.21%, b by 0.47% and c by 0.31%, and the angles too.", "The r²SCAN+rVV10 gap changes by −32 meV when squeezed and by +32 meV when stretched, so dE/d ln V is 1.60 eV and dE/dP is −137.9 meV per GPa.", "The gap stays direct, so the least direct gap has nearly the same slope.", "The remaining notes are on the crystal's structure and ground state.", "Its volume ends 6% smaller than in the measured structure from which it began, which is beyond the usual error.", "The ground state's band edges weren't searched for again with spin–orbit coupling, so its gap with that may be too wide."]}, "run_times": {"this_property": ["r²SCAN+rVV10 relaxation in a fixed cell, 7 runs (24 atoms, 48 k-points): from 17 s (1 step) to 98 s (5 steps) on 16 vCPUs, summing to 6.0 min.", "r²SCAN+rVV10 single point with band energies, 3 runs (24 atoms, 12 k-points, bands at 34 k-points): 45 to 70 s each on 16 vCPUs (Intel Xeon), summing to 2.8 min.", "Together these used 2.3 vCPU-hours."]}}